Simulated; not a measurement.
{"formula": "C9H14N4O3", "space_group": "Pc", "property": "relaxed structure and formation energy", "method": {"name": "r²SCAN+rVV10", "program": "dft", "known_error": "On molecular and organic crystals with hydrogen in our tests, none with a Hubbard U, it put 14 formation energies 0.1 eV per atom below their measured enthalpies, and made volumes 5% too small, on average. Its competing phases and elements may have used any of our builds. Put on one zero, their energies agreed within 0.13 meV per atom in nine of ten, but about one magnetic run in fifty ended in another state."}, "notes": ["The hull is built from a list of measured and predicted phases of these elements, in the same method. Most of those were relaxed by a learned potential and then loosely by DFT, which in a few left the potential's cell as it was.", "The formation energy leaves out zero-point energy, which matters with so much hydrogen.", "The cohesive energy is relative to free atoms, and not to free molecules.", "An organic compound can lie far above the hull and still keep, since its bonds change only over high barriers.", "The groups are judged by their atoms' distances, and leave out bonds to metals.", "A label such as C1 counts that element's sites, in the structure's order.", "The formation energy is relative to graphite, H₂ molecules, O₂ molecules and N₂ molecules.", "Our list of phases has no other structure of this formula, so none was compared.", "In a crystal of molecules, the gap in r²SCAN+rVV10 was typically 35 to 45% narrower than by G₀W₀ in our tests."], "structure": {"cell": {"a": 4.536, "b": 13.886, "c": 9.033, "beta": 116.66}, "sites": [["C", "2a", 0, 0.0027, 0], ["C", "2a", 0.0748, 0.366, 0.3294], ["C", "2a", 0.0851, 0.2022, 0.0573], ["C", "2a", 0.2274, 0.4429, 0.7306], ["C", "2a", 0.2666, 0.4597, 0.1726], ["C", "2a", 0.2933, 0.1268, 0.1806], ["C", "2a", 0.7804, 0.0732, 0.8682], ["C", "2a", 0.8745, 0.2172, 0.7508], ["C", "2a", 0.9587, 0.3829, 0.6737], ["H", "2a", 0.0402, 0.4401, 0.0621], ["H", "2a", 0.1542, 0.3086, 0.4217], ["H", "2a", 0.2145, 0.0158, 0.4795], ["H", "2a", 0.2282, 0.2671, 0.0717], ["H", "2a", 0.37, 0.1532, 0.3064], ["H", "2a", 0.4714, 0.4603, 0.1402], ["H", "2a", 0.5143, 0.1105, 0.164], ["H", "2a", 0.5521, 0.0865, 0.8785], ["H", "2a", 0.7167, 0.0446, 0.7456], ["H", "2a", 0.7153, 0.3881, 0.5713], ["H", "2a", 0.8617, 0.3417, 0.2168], ["H", "2a", 0.8641, 0.0631, 0.4945], ["H", "2a", 0.8716, 0.2192, 0.0785], ["H", "2a", 0.9995, 0.4289, 0.3773], ["O", "2a", 0.1083, 0.041, 0.1625], ["O", "2a", 0.3467, 0.3877, 0.2972], ["O", "2a", 0.6654, 0.1975, 0.6115], ["N", "2a", 0.0643, 0.304, 0.7713], ["N", "2a", 0.3863, 0.3136, 0.8826], ["N", "2a", 0.4828, 0.3971, 0.8574], ["N", "2a", 0.9569, 0.1642, 0.8881]], "relaxed_in": "r²SCAN+rVV10", "before_relaxation": {"source": "a measured one from the Crystallography Open Database", "space_group": "Pc", "cell": {"a": 4.72, "b": 13.997, "c": 9.252, "beta": 118.02}, "sites": [["C", "2a", 0, 0.0052, 0], ["C", "2a", 0.0483, 0.3655, 0.3341], ["C", "2a", 0.0712, 0.2037, 0.0544], ["C", "2a", 0.1931, 0.4431, 0.7355], ["C", "2a", 0.2246, 0.4589, 0.1795], ["C", "2a", 0.2772, 0.1298, 0.1772], ["C", "2a", 0.7816, 0.0731, 0.8673], ["C", "2a", 0.8649, 0.2164, 0.751], ["C", "2a", 0.9365, 0.3835, 0.6804], ["H", "2a", 0.0186, 0.441, 0.0842], ["H", "2a", 0.112, 0.3141, 0.4153], ["H", "2a", 0.1903, 0.0088, 0.4852], ["H", "2a", 0.1993, 0.2619, 0.0659], ["H", "2a", 0.3545, 0.1552, 0.2893], ["H", "2a", 0.3908, 0.4602, 0.1429], ["H", "2a", 0.4668, 0.1159, 0.1616], ["H", "2a", 0.581, 0.0829, 0.8746], ["H", "2a", 0.725, 0.0458, 0.7583], ["H", "2a", 0.726, 0.395, 0.5945], ["H", "2a", 0.8641, 0.3447, 0.2321], ["H", "2a", 0.8852, 0.0556, 0.4899], ["H", "2a", 0.8897, 0.2214, 0.0746], ["H", "2a", 0.9891, 0.4222, 0.376], ["O", "2a", 0.1028, 0.0439, 0.1596], ["O", "2a", 0.3081, 0.388, 0.3035], ["O", "2a", 0.6678, 0.1956, 0.6136], ["N", "2a", 0.0445, 0.3043, 0.7736], ["N", "2a", 0.3614, 0.3133, 0.8823], ["N", "2a", 0.4497, 0.3979, 0.859], ["N", "2a", 0.9478, 0.1647, 0.8878]]}}, "values": {"formation_energy_eV_per_atom": -0.2, "energy_above_hull_meV_per_atom": 274, "cohesive_energy_eV_per_atom": 4.53, "band_gap_eV": 3.49, "gap_is_direct": false, "least_direct_gap_eV": 3.8, "density_g_per_cm3": 1.48, "volume_Å3_per_atom": 8.47, "magnetic_order": "none", "covalent_groups_of_non_metals_per_formula_unit": {"C9H14N4O3": 1}, "dimensions_of_bonding": 0, "is_polar": true, "nearest_neighbours_Å": {"C–H": 1.08, "C–O": 1.22, "N–N": 1.3, "C–N": 1.34}, "neighbours": {"C1, C5 and C6": "2 H at 1.09 to 1.10 Å (109° apart), 1 O at 1.42 to 1.43 Å and 1 C at 1.49 to 1.52 Å (O–C–C 111 to 113°)", "C2": "3 H (1 at 1.09 and 2 at 1.10 Å) and 1 O at 1.42 Å", "C3 and C7": "2 H at 1.08 to 1.10 Å (109° apart), 1 N at 1.46 to 1.47 Å and 1 C at 1.51 to 1.52 Å (N–C–C 109 to 110°)", "C4": "1 N at 1.37 Å and 2 C at 1.37 and 1.49 Å", "C8": "1 O at 1.22 Å and 2 N at 1.34 and 1.44 Å", "C9": "1 H at 1.08 Å, 1 N at 1.35 Å and 1 C at 1.37 Å (N–C–C 105°)", "H1, H2, H3, H4, H5, H6, H7, H8, H9, H10, H11, H12, H13 and H14": "1 C at 1.08 to 1.10 Å", "O1 and O2": "2 C at 1.42 to 1.43 Å (110 to 112° apart)", "O3": "1 C at 1.22 Å", "N1": "2 C at 1.35 and 1.44 Å and 1 N at 1.36 Å", "N2": "2 N at 1.30 and 1.36 Å (107° apart)", "N3": "1 N at 1.30 Å and 1 C at 1.37 Å (N–N–C 110°)", "N4": "3 C (1 at 1.34, 1 at 1.46 and 1 at 1.47 Å)"}, "lowest_mixture_of_other_formulas": [{"formula": "NH4CH2O2N", "space_group": "Ibam", "share_of_atoms": 0.367, "formation_energy_eV_per_atom": -0.731, "structure_is_from": "the Materials Project"}, {"formula": "C", "share_of_atoms": 0.267}, {"formula": "NH3·H2O", "space_group": "Pbca", "share_of_atoms": 0.233, "formation_energy_eV_per_atom": -0.675}, {"formula": "NH3", "space_group": "P2_13", "share_of_atoms": 0.133, "formation_energy_eV_per_atom": -0.365, "structure_is_from": "the Materials Project"}], "energy_above_that_mixture_meV_per_atom": 274}, "measured": ["Measured at 173 K: a = 4.720 Å, b = 13.997 Å, c = 9.252 Å and β = 118.02° (Chem.Commun., 2014; COD 7115395). The relaxed volume is 5.8% smaller. In the measured cell, the relaxed fractional coordinates put every atom but H within 0.15 Å of its measured place, and every H within 0.30 Å. A measured place of H is often rough, above all where it was found with X-rays, which hardly see H and put it too near the atom that it is bonded to."], "notes_on_the_results": {"notes": ["DFT reaches this structure both by itself and after a learned potential has taken the relaxation's first steps. No distortion of lower symmetry was looked for, except any that an order of spins or orbitals brings, so the crystal may be unstable against one.", "Its volume ends 6% smaller than in the measured structure from which it began. The calculation leaves out thermal and zero-point expansion.", "The strongest bonds, judged by their lengths, form separate C₉H₁₄O₃N₄ groups, and the shortest contact between those is H–H at 2.12 Å. Between atoms other than H it is C–O at 3.19 Å.", "No moments survive from a start with parallel spins.", "The band gap is indirect, from a point near k = (0.47, 0.5, −0.67) to the zone-boundary point k = (0, 0.5, 0). The least direct gap lies at the zone-boundary point k = (0.5, 0, 0). Here k is in the reciprocal axes of the conventional cell."]}, "run_times": {"relaxation_and_ground_state": ["The learned potential PET-MAD, first guess at the structure, which DFT may not use (60 atoms): 24 s on 4 vCPUs (Intel Xeon).", "r²SCAN+rVV10 single point, 2 runs (60 atoms, 20 k-points, spin-polarised): 17 to 19 s each on 16 vCPUs (AMD EPYC).", "r²SCAN+rVV10 relaxation, 5 runs (60 atoms): from 15 s (20 k-points, 2 steps) to 45 s (20 k-points, 14 steps) on 16 vCPUs (AMD EPYC), summing to 2.3 min.", "r²SCAN+rVV10 single point with band energies, 3 runs (60 atoms, 20 k-points): from 22 s (bands at 26 k-points) to 44 s (bands at 91 k-points) on 16 vCPUs (AMD EPYC), summing to 1.7 min.", "Together these used 76 vCPU-minutes."]}}